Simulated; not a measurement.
{"formula": "Ti4Ga5Al", "space_group": "P4/m", "property": "optical response and colour of a metal", "method": {"name": "r²SCAN", "program": "dft", "known_error": "In our tests on 21 metals, its reflectance near 633 nm missed the measured one by 4 percentage points in the median, but by 19 to 28 in copper, TiN and AuAl₂, and in an earlier test by 38 in VN."}, "notes": ["The spectrum is that of independent particles, without local fields or spin–orbit coupling. The free electrons' damping isn't calculated, but taken as 0.1 eV. The transitions between bands are smeared by 0.1 eV, and their lifetimes, which would smooth peaks and dips, are left out.", "A reflectance is a flat surface's at normal incidence, and the colour is that of its mirror reflection in daylight. They and ε are means over polarisations. The film is free-standing and has that mean ε, and the sunlight is AM1.5G. The sphere is far smaller than the wavelength, and a value for a range is a mean over photon energy.", "The lowest plasmon is taken as the first energy at which ε₁ rises through zero with an ε₂ under 2, or under 5 if that zero is sharp. The strongest peak of energy loss can lie far higher. Over 8 eV ε₁ often grazes zero, so the plasmon can be many eV wide, and another zero could have counted. Its energy hasn't been tested against measurement."], "structure": {"cell": {"a": 6.243, "c": 4}, "sites": [["Ti", "4j", 0.1952, 0.3725, 0], ["Ga", "1a", 0, 0, 0], ["Ga", "4k", 0.1068, 0.681, 0.5], ["Al", "1d", 0.5, 0.5, 0.5]], "relaxed_in": "r²SCAN", "starting_structure": "a calculated one, made by putting other elements into a structure from the Materials Project or the Crystallography Open Database and relaxing it with the learned potential PET-OMat"}, "values": {"unscreened_plasma_energy_of_free_electrons_eV": 3.52, "least_unscreened_plasma_energy_over_polarisations_eV": 2.85, "polarisation_of_plasmon_and_onset": "across c", "lowest_plasmon_eV": 16.19, "interband_onset_eV": null, "reflectance_percent": {"450 nm": 49, "550 nm": 49, "633 nm": 52, "650 nm": 52}, "permittivity_at_633_nm": {"ε1": 2.8, "ε2": 21}, "interband_ε2": {"0.5 eV": 55, "0.75 eV": 35, "1 eV": 29, "1.25 eV": 27, "1.5 eV": 24, "2 eV": 20, "3 eV": 16, "5 eV": 15}, "colour_CIELAB": {"L*": 76, "a*": 2, "b*": 1, "C*": 2}, "sunlight_absorbed_by_an_opaque_piece_percent": 46, "daylight_through_a_10_nm_film_percent": 24, "width_of_hyperbolic_range_eV": 0.0, "absorption_of_a_small_sphere_in_water_um2_per_um3": {"400 to 700 nm": 13, "700 to 1350 nm": 5.1}, "mean_interband_ε2_from_800_to_2500_nm": 32}, "ground_state": {"method": "r²SCAN", "program": "dft", "energy_above_hull_meV_per_atom": 0, "magnetic_order": "none"}, "notes_on_the_results": {"notes": ["The free electrons' plasma energy is 3.52 eV (3.8 across c and 2.8 along c). The plasmon is given for light polarised across c, where the crystal conducts best. That polarisation's ε₁ first rises through zero at 1.01 eV, but with an ε₂ of 29 that is too damped to count as a plasmon. The lowest zero that is sharp, or has little loss, is the plasmon at 16.19 eV.", "Up to 8 eV, the mean ε₂ of the transitions between bands has a local peak of 17 at 5.2 eV. For light polarised across c, the ε₂ of the transitions between bands is already over 1 at 0.3 eV, the lowest energy that is looked at, so no onset is given. A clear window, in which it stays under 1 just above the plasmon, is looked for only where the plasmon lies under 5 eV.", "At 633 nm, depending on the polarisation, it reflects 54% across c and 49% along c, a contrast of 4 points by the unrounded values.", "The absorption of a small sphere of it in water has no strong, clear peak between 0.5 and 5 eV, but rises to 33 μm² per μm³ by 5 eV. The sphere's plasmon needs ε₁ near −3.5 and a small ε₂.", "From 0.41 eV to 1.00 eV, ε₁ is negative for one polarisation and positive for another, and that is the widest of several such stretches. But to count as hyperbolic it has to be larger in size than ε₂ in both, and no such range is 0.05 eV wide. Within that stretch it comes nearest at 0.87 eV, where ε is −3.5 + 33i across c and 3.6 + 36i along c."]}, "run_times": {"this_property": ["r²SCAN single point with independent-particle optics (10 atoms, 400 k-points, 200-point k-mesh for the optics, 127 bands, k·p interpolation between the k-points): 72 s on 4 vCPUs (AMD EPYC)."]}}